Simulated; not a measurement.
{"formula": "NiPd7", "space_group": "Fm-3m", "property": "relaxed structure and formation energy", "method": {"name": "r²SCAN", "program": "dft", "known_error": "On magnetic metals in our tests, it missed measured formation enthalpies by 0.08 eV per atom and volumes by 2% on average. Its competing phases and elements may have used any of our builds. Put on one zero, their energies agreed within 0.13 meV per atom in nine of ten, but about one magnetic run in fifty ended in another state."}, "notes": ["A learned potential took the relaxation's first steps, and DFT finished it. No distortion of lower symmetry was looked for, except any that an order of spins or orbitals brings, so the crystal may be unstable against one.", "The hull is built from a list of measured and predicted phases of these elements, in the same method. Most of those were relaxed by a learned potential and then loosely by DFT, which in a few left the potential's cell as it was.", "In our tests the cohesive energies of 22 transition metals missed by 0.4 eV per atom on average, and a compound carries its elements' errors in proportion.", "The states at the Fermi level are averaged over about 0.1 eV.", "A label such as Pd1 counts that element's sites, in the structure's order.", "The formation energy is relative to ferromagnetic fcc Ni and fcc Pd (ferromagnetic in r²SCAN, unlike the real metal; the moments lower that metal by about 10 meV per Pd atom).", "Our list of phases has no other structure of this formula, so none was compared.", "r²SCAN can give a metal moments that are too large, or that the real one lacks, and can choose the wrong order."], "values": {"formation_energy_eV_per_atom": 0.005, "energy_above_hull_meV_per_atom": 16, "cohesive_energy_eV_per_atom": 4.16, "band_gap_eV": 0.0, "states_at_fermi_level_per_eV_per_atom": 1.14, "unenhanced_sommerfeld_coefficient_mJ_per_K2_per_mol_of_atoms": 2.7, "density_g_per_cm3": 11.44, "volume_Å3_per_atom": 14.59, "magnetic_order": "ferromagnetic", "kind_of_order_is_decided_in_this_method": true, "net_moment_μB_per_formula_unit": 3.44, "dimensions_of_bonding": 3, "is_polar": false, "nearest_neighbours_Å": {"Ni–Pd": 2.74, "Pd–Pd": 2.74}, "neighbours": {"Ni": "12 Pd at 2.74 Å [cuboctahedron]", "Pd1": "12 Pd at 2.74 Å [cuboctahedron]", "Pd2": "2 Ni at 2.74 Å and 10 Pd at 2.74 Å [cuboctahedron]"}, "lowest_mixture_of_other_formulas": [{"formula": "NiPd3", "space_group": "P4/mmm", "share_of_atoms": 0.5, "formation_energy_eV_per_atom": -0.023, "structure_is_by_analogy": true}, {"formula": "Pd", "share_of_atoms": 0.5}], "energy_above_that_mixture_meV_per_atom": 16}, "structure": {"cell": {"a": 7.757}, "sites": [["Ni", "4a", 0, 0, 0], ["Pd", "4b", 0.5, 0.5, 0.5], ["Pd", "24d", 0, 0.25, 0.25]], "relaxed_in": "r²SCAN", "before_relaxation": {"source": "a calculated one from the Alexandria database", "space_group": "Fm-3m", "cell": {"a": 7.826}, "sites": [["Ni", "4a", 0, 0, 0], ["Pd", "4b", 0.5, 0.5, 0.5], ["Pd", "24d", 0, 0.25, 0.25]]}}, "notes_on_the_results": {"notes": ["The relaxed crystal is itself among the listed phases, one from Alexandria."]}, "run_times": {"relaxation_and_ground_state": ["The learned potential PET-OMat, first guess at the structure, which DFT may not use (8 atoms): 10 s on 4 vCPUs (AMD EPYC).", "r²SCAN single point, 14 runs (8 atoms, spin-polarised): from 14 s (5×5×5 k-mesh) to 2.0 min (9×9×9 k-mesh) on 4 vCPUs, summing to 12 min.", "r²SCAN single point, 5 runs (16 atoms, spin-polarised): from 26 s (216 k-points, light settings) to 39 s (512 k-points) on 16 vCPUs (AMD EPYC), summing to 2.5 min.", "r²SCAN relaxation, 4 runs (8 atoms, 7×7×7 k-mesh, spin-polarised): from 56 s (4 steps) to 4.9 min (5 steps) on 4 vCPUs, summing to 8.8 min.", "r²SCAN relaxation (16 atoms, 512 k-points, spin-polarised, 4 steps): 92 s on 16 vCPUs (AMD EPYC).", "r²SCAN single point, 3 runs (8 atoms, light settings): from 6 s (7×7×7 k-mesh) to 13 s (8×8×8 k-mesh, spin-polarised) on 4 vCPUs (AMD EPYC), summing to 28 s.", "r²SCAN single point (16 atoms, 256 k-points, spin-polarised, light settings): 17 s on 16 vCPUs (AMD EPYC).", "r²SCAN relaxation (16 atoms, 192 k-points, spin-polarised, 5 steps): 9.3 min on 4 vCPUs (Intel Xeon).", "r²SCAN relaxation (16 atoms, 405 k-points, spin-polarised, 4 steps): 4.2 min on 16 vCPUs (Intel Xeon).", "r²SCAN single point with band energies (8 atoms, 9×9×9 k-mesh, bands at 189 k-points, spin-polarised): 3.0 min on 4 vCPUs (Intel Xeon).", "Together these used 4.6 vCPU-hours."]}}